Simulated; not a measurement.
{"guest": "O", "face": "CsCl-type RuSi(110)", "about": "O in place of Ru, from the face inwards. That bears on whether it gathers at the face of a growing film of RuSi, or is buried in it. The face was cut from the crystal with a = 2.93 Å, with Ru and Si outermost.", "method": "Plane-wave PAW DFT in VASP 6.6.1, with its usual datasets at 450 eV. rev-vdW-DF2 made the structures, from the proposals of the learned potential PET-MAD. RPBE, BEEF-vdW and r²SCAN+rVV10 are single points on those, with all lengths scaled to each one's own lattice. The face is an ideal one, in a small cell with no other defect, and energies are electronic unless they say otherwise. The slab is Ru36Si36, 10.4 Å thick with its lowest 24 atoms held, in a cell of 0.73 nm² by 23.9 Å. Its k-mesh is 3×3 for structures and 4×4 shifted for energies, which are extrapolated from a Gaussian smearing of 0.2 eV, and have a dipole correction. The slab's runs have no spin, and each state was tested for a magnet from one start in rev-vdW-DF2. Against rev-vdW-DF2's, lengths are +0.6% in RPBE, +0.3% in BEEF-vdW, -0.6% in r²SCAN+rVV10. The guest is counted from H2O less H2, in the gas, and the atom that it replaces from solid Ru, which needn't be in equilibrium with this compound.", "search": "One Ru atom was replaced in each of 3 of its planes. At each site, PET-MAD relaxed 32 starts up to 1.5 Å off the site, and DFT the lowest one or two that stayed within 2.4 Å of it and left the other atoms on theirs. Any structure in which whole planes of the film had slid was set aside, even if lower, since these values are for the unfaulted film. The guest may be lower between the atoms, on top of the face, or where a neighbour has filled the site, none of which is sought here, and nor is any barrier.", "known_errors": ["Our check against measurements, mostly quoted ones, had only lone atoms in pure metals, with no halogen and only two on a lattice site. It added the interstitials' zero-point energies. For the deepest H's energy against the enthalpy of solution in the bulk, in 14 cases (H), rev-vdW-DF2 was off by a mean 0.11 eV (24% of their mean size), and by 21% in the changes between them, which met our mark. The first figure is 42% in RPBE, 52% in BEEF-vdW and 23% in r²SCAN+rVV10. For the face's state against the deepest, beside the enthalpy of segregation, in 15 cases (C, S, Si and H), rev-vdW-DF2 was off by a mean 0.29 eV (23% of their mean size), and by 56% in the changes between them, which missed our mark. The first figure is 25% in RPBE, 25% in BEEF-vdW and 30% in r²SCAN+rVV10. Those on a lattice site were off by 0.70 eV (50%) and 0.75 eV (79%), against measurements that we had marked beforehand as weak.", "In random samples, the differences between a case's states and tops moved by a mean 0.01 eV (1% of their mean size) and at most 0.10 eV, in 174 cases, with two more k-points each way in rev-vdW-DF2. Lone atoms' formation energies then moved by a mean 0.01 eV (1% of their mean size) and at most 0.14 eV, in 171 cases. The Bader charges' grid wasn't tested.", "Our DFT code, a second code with its own datasets, differed on the energies between states and tops by a mean 0.02 eV (1% of their mean size) and at most 0.14 eV, in 122 cases, and in r²SCAN+rVV10 by a mean 0.02 eV (1% of their mean size) and at most 0.15 eV, in 122 cases. It didn't repeat the formation energies.", "On lattice sites, a larger slab moved those differences in rev-vdW-DF2 by a mean 0.11 eV (13% of their mean size) and at most 0.53 eV, in 18 cases, and the formation energies by a mean 0.09 eV (5% of their mean size) and at most 0.59 eV, in 20 cases.", "Between the atoms, a larger slab moved those differences in rev-vdW-DF2 by a mean 0.08 eV (4% of their mean size) and at most 0.37 eV, in 9 cases, and the formation energies by a mean 0.05 eV (4% of their mean size) and at most 0.20 eV, in 9 cases.", "With three times the starts, on the same potential, 1 of 119 states and 1 of 15 tops were new or over 0.05 eV lower."], "sites": [{"site_under_the_outermost_atoms_Å": 0.2, "the_guest_lies": "beside or over the vacancy, rather than in it", "formation_energy_eV": {"rev-vdW-DF2": 0.84, "RPBE": 1.25, "BEEF-vdW": 1.12, "r²SCAN+rVV10": 1.09, "range": "0.41 eV, 38% of their mean size", "signs": "agree"}, "energy_over_that_at_4.2_Å_eV": {"rev-vdW-DF2": -2.64, "RPBE": -2.78, "BEEF-vdW": -2.78, "r²SCAN+rVV10": -2.87, "range": "0.23 eV, 8% of their mean size", "signs": "agree"}, "in_rev-vdW-DF2": {"move_off_the_site_Å": 2.15, "height_over_the_clean_face's_outermost_atoms_Å": 0.91, "nearest_neighbours_Å": {"Si": [1.62], "Ru": [2.08]}, "bader_charge_e": -1.3, "largest_move_of_a_film_atom_Å": 0.24, "it_and_its_neighbours_Å": "O 0.00 0.00 0.91; Si -1.23 -0.58 0.02; Ru 0.55 1.70 -0.14"}}, {"site_under_the_outermost_atoms_Å": 2.2, "the_guest_lies": "beside or over the vacancy, rather than in it", "formation_energy_eV": {"rev-vdW-DF2": 3.15, "RPBE": 3.69, "BEEF-vdW": 3.53, "r²SCAN+rVV10": 3.5, "range": "0.54 eV, 16% of their mean size", "signs": "agree"}, "energy_over_that_at_4.2_Å_eV": {"rev-vdW-DF2": -0.34, "RPBE": -0.35, "BEEF-vdW": -0.37, "r²SCAN+rVV10": -0.46, "range": "0.12 eV, 32% of their mean size", "signs": "agree"}, "in_rev-vdW-DF2": {"move_off_the_site_Å": 1.13, "height_over_the_clean_face's_outermost_atoms_Å": -2.72, "nearest_neighbours_Å": {"Si": [1.76, 1.78]}, "bader_charge_e": -1.49, "largest_move_of_a_film_atom_Å": 0.18, "it_and_its_neighbours_Å": "O 0.00 0.00 -2.72; Si 1.18 1.11 -2.02; Si -0.88 0.43 -4.21"}}, {"site_under_the_outermost_atoms_Å": 4.2, "the_guest_lies": "beside or over the vacancy, rather than in it", "formation_energy_eV": {"rev-vdW-DF2": 3.48, "RPBE": 4.04, "BEEF-vdW": 3.89, "r²SCAN+rVV10": 3.96, "range": "0.56 eV, 15% of their mean size", "signs": "agree"}, "in_rev-vdW-DF2": {"move_off_the_site_Å": 1.12, "height_over_the_clean_face's_outermost_atoms_Å": -4.89, "nearest_neighbours_Å": {"Si": [1.77, 1.78], "Ru": [2.17]}, "bader_charge_e": -1.5, "largest_move_of_a_film_atom_Å": 0.2, "it_and_its_neighbours_Å": "O 0.00 0.00 -4.89; Si 0.96 1.30 -4.16; Si -1.04 0.60 -6.21; Ru 1.54 -0.09 -6.41"}}], "doubts": ["Some of these results are doubtful; see the notes after them."], "notes_on_the_results": {"doubts": ["The state at 2.2 Å isn't the lowest that was found. A structure with the guest over 2.4 Å from the site lies 1.19 eV lower, in rev-vdW-DF2 on the structures' mesh, and such structures weren't sought for themselves."]}, "run_times": ["rev-vdW-DF2 single points on a crystal at several volumes in VASP, 2 runs (2 atoms): 370 s each on 16 vCPUs (AMD EPYC).", "RPBE single points on a crystal at several volumes in VASP, 2 runs (2 atoms): 31 to 45 s each on 16 vCPUs (AMD EPYC).", "BEEF-vdW single points on a crystal at several volumes in VASP, 2 runs (2 atoms): 384 to 431 s each on 16 vCPUs (AMD EPYC).", "r²SCAN+rVV10 single points on a crystal at several volumes in VASP, 2 runs (2 atoms): 89 to 132 s each on 16 vCPUs (AMD EPYC).", "a search with the learned potential PET-MAD, 4 runs (72 atoms): 59 to 79 s each on 16 vCPUs (AMD EPYC).", "rev-vdW-DF2 relaxation of a slab in VASP, with the learned potential PET-MAD choosing the steps, 9 runs (72 atoms): 893 to 1,402 s each on 16 vCPUs (AMD EPYC, Intel Xeon).", "rev-vdW-DF2 single point on a slab in VASP, with Bader's charges by critic2, 4 runs (72 atoms): 657 to 1,158 s each on 16 vCPUs (AMD EPYC).", "RPBE, BEEF-vdW and r²SCAN+rVV10 single points on a slab in VASP, 4 runs (72 atoms): 2,489 to 4,957 s each on 16 vCPUs (AMD EPYC).", "rev-vdW-DF2 test for spin in VASP, 4 runs (72 atoms): 1,862 to 4,299 s each on 16 vCPUs (AMD EPYC, Intel Xeon).", "rev-vdW-DF2 relaxation of a molecule, and its single points in four functionals, in VASP, 2 runs (2 to 3 atoms): 132 to 209 s each on 16 vCPUs (AMD EPYC)."]}